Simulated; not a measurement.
{"subject": "Diffusion of P along the coincidence interface of Ir(111) with Ti-terminated TiN(111)", "series": ["Solutes and the host's own atoms diffusing along the coincidence interface of Ir(111) with Ti-terminated TiN(111), in which the moving element changes", "Diffusion of P along interfaces of Ir (fcc), in which the liner or cap changes"], "method": "Plane-wave PAW r²SCAN in our DFT code, at a cutoff of 570 eV, with no spin–orbit coupling, zero-point energy, tunnelling or entropy. The periodic cell has 187 sites and one defect, 10.9 Å from its images. Its size is fixed, as are the atoms at its second interface, 13.4 Å away through the Ir and 9.4 Å on the other side. The perfect crystal's cell has 108 sites, and meshes that are about as dense. A learned potential proposed the defect's forms and the hops between them, some of several atoms at once, from 4.5 Å into the Ir, where heights are negative, to 1.0 Å beyond the interface. The guest wasn't tried on the sites of the TiN or inside that, where it may lie lower. An optimiser of ours then relaxed on r²SCAN's forces the forms that might be lowest, and the forms and saddles of the lowest routes, aiming at 0.03 eV/Å, on 4 k-points and with a Gaussian smearing of 0.25 eV. Those runs had no spin. It passed by those of the host's hops that the potential, corrected by the case's DFT results, put about 0.3 eV or more under their route's top. Hops in which atoms pass from site to site in a ring round the cell were left out. Each relaxed hop was traced from end to end, in steps that move no atom by more than about 1 Å, so a short one may have no points but its ends and its top. No frequencies were calculated. Each energy is a single point on 25 k-points, with a search for lower electronic states, extrapolated from a smearing of 0.15 eV. There the program solves a few k-points and interpolates to the rest, and the search's trials take a coarser mesh. The other methods are such single points on r²SCAN's deciding structures, on 25 k-points, scaled to their own volume of Ir: PBEsol (480 eV, lengths × 0.9959) and RPBE (480 eV, lengths × 1.011). Lengths, charges and moments are r²SCAN's. A route is a chain of hops that carries P on without end, at least partly along the named direction, and its migration barrier is its highest point over that defect's lowest form. A guest and its vacancy or extra atom travel together, within about half the cell's width, so routes on which they part are left out. Each activation energy counts from the lowest state in its own cell, so where the interface binds the mover it can have a higher one than the crystal and still carry more. An activation energy adds the cost of forming that defect from the lowest state of P in the same cell, with the host's atoms taken from or given to the perfect crystal.", "known_errors": "In random cases without a gap, a second search, twice as hard and on another potential, changed the easiest direction's value by 0.03 eV on average (2% of the mean value), and by over 0.1 eV in 4 of 32, and the other direction's by 0.02 eV on average (1% of the mean value), and by over 0.1 eV in 3 of 32. In tests, mostly of metals' grain boundaries, a new search in a cell of about twice the area changed the easiest direction's value by 0.15 eV on average (8% of the mean value), and by over 0.1 eV in 7 of 12, and the other direction's by 0.13 eV on average (6% of the mean value), and by over 0.1 eV in 3 of 11. One ordered boundary or interface at 0 K isn't a real one, which is more disordered and has many routes.", "lab_check": "This sort missed its lab check, of activation energies along wires' interfaces. Differences between liners or caps were off by 0.39 eV, or 128% of their measured size. Real liners and caps are often amorphous, and ours are crystals.", "clean_interface": {"method": "r²SCAN", "surface_cells_of_wire_and_partner": [16, 13], "angle_between_their_shortest_lattice_vectors_deg": 13.9, "wire_strain_percent": 0, "partner_principal_strains_percent": [0.8, 0.8], "wire_thickness_A": 13.4, "partner_thickness_A": 9.4, "wire_atoms_in_a_full_layer": 16, "wire_atoms_added_at_the_interface": 0, "wires_outer_layers": [{"atoms": 16, "spacing_from_the_partners_first_layer_A": 2.2}], "pairs_across_the_interface": {"Ir-N": {"shortest_A": 3.36}, "Ir-Ti": {"shortest_A": 2.41, "within_3.61_A": {"pairs_per_nm2": 46.9, "mean_A": 2.88}}}, "work_of_separation_J_m2": 5.85, "work_of_parting_one_layer_within_the_wire_J_m2": 3.65, "found_by": "learned potentials' searches over translations and the number of the wire's atoms, with the lowest forms relaxed in r²SCAN. The orientation and termination were chosen, and the interface was kept sharp."}, "in_the_perfect_crystal": [{"defect": "P on a site", "searched": {"PET-MAD": {"starts": 5, "forms": 1}, "r²SCAN": {"forms": 1}}, "forms": [{"form": "A", "P": {"neighbours_A": {"Ir": [2.43, 2.43, 2.43, 2.44]}, "next_atom_beyond_those_A": 2.73, "Voronoi_volume_A3": 14.0, "from_the_nearest_Ir_site_A": 0.44, "Bader_charge_e": 0.17}, "over_the_lowest_form_eV": {"r²SCAN": 0.0}}], "lowest_form_over_the_lowest_state_of_P_here_eV": {"r²SCAN": 0.0, "PBEsol": 0.0, "RPBE": 0.0}}, {"defect": "P in place of Ir, with one Ir vacancy", "searched": {"PET-MAD": {"starts": 20, "forms": 5, "paths": 14}, "r²SCAN": {"forms": 1, "paths": 1}}, "forms": [{"form": "A", "P": {"neighbours_A": {"Ir": [2.29, 2.29, 2.29, 2.29]}, "next_atom_beyond_those_A": 3.05, "Voronoi_volume_A3": 16.6, "from_the_nearest_Ir_site_A": 1.36, "Bader_charge_e": 0.39}, "emptiest_Ir_site_before_it_was_emptied": {"neighbours_A": {"Ir": [2.72, 2.72, 2.72, 2.72, 2.72, 2.72, 2.72, 2.72, 2.72, 2.72, 2.72, 2.72]}, "next_atom_beyond_those_A": 3.84, "Voronoi_volume_A3": 14.2}, "nearest_atom_to_that_site_now_A": 1.36, "P_to_that_A": 1.36, "over_the_lowest_form_eV": {"r²SCAN": 0.0}}], "lowest_form_over_the_lowest_state_of_P_here_eV": {"r²SCAN": 0.58, "PBEsol": 1.0, "RPBE": 0.66}, "main_hops": [{"hop": 1, "between_forms": ["A", "A"], "atoms_that_move_A": [["Ir", 2.6], ["P", 1.36]], "P_at_the_top": {"neighbours_A": {"Ir": [2.22, 2.35, 2.35, 2.35, 2.35]}, "next_atom_beyond_those_A": 2.78, "Voronoi_volume_A3": 12.6, "Bader_charge_e": 0.3}, "top_over_its_two_ends_eV": {"r²SCAN": [1.55, 1.55]}, "top_over_the_lowest_form_eV": {"r²SCAN": 1.55}}], "lowest_route_in_any_direction": {"hops_in_a_repeat": 2, "repeat_A": 2.72, "highest_hop": 1, "migration_barrier_eV": {"r²SCAN": 1.55, "PBEsol": 1.59, "RPBE": 1.4}}}, {"defect": "P as an interstitial, or on a site beside an interstitial Ir atom", "not_calculated": "The learned potential put this defect's forms, and any routes that it found, over 1 eV above another's."}], "at_the_interface": [{"defect": "P on a site", "searched": {"PET-MAD": {"starts": 28, "forms": 12}, "r²SCAN": {"forms": 1}}, "forms": [{"form": "A", "P": {"height_A": -1.58, "neighbours_A": {"Ir": [2.35, 2.38, 2.41, 2.69, 2.71, 2.71, 2.79, 2.81, 2.89], "Ti": [2.43]}, "next_atom_beyond_those_A": 3.59, "Voronoi_volume_A3": 13.3, "from_the_nearest_Ir_site_A": 0.42, "Bader_charge_e": -0.11}, "over_the_lowest_form_eV": {"r²SCAN": 0.0}}], "lowest_form_over_the_lowest_state_of_P_here_eV": {"r²SCAN": 0.0, "PBEsol": 0.0, "RPBE": 0.0}}, {"defect": "P in place of Ir, with one Ir vacancy", "searched": {"PET-MAD": {"starts": 292, "forms": 308, "paths": 839}, "r²SCAN": {"forms": 37, "paths": 13, "further_tops_looked_at": 27}}, "forms": [{"form": "A", "P": {"height_A": -1.68, "neighbours_A": {"Ir": [2.35, 2.35, 2.4, 2.41], "Ti": [2.47]}, "next_atom_beyond_those_A": 2.73, "Voronoi_volume_A3": 14.8, "from_the_nearest_Ir_site_A": 0.54, "Bader_charge_e": -0.07}, "emptiest_Ir_site_before_it_was_emptied": {"height_A": -3.42, "neighbours_A": {"Ir": [2.68, 2.68, 2.68, 2.69, 2.69, 2.69, 2.72, 2.72, 2.72, 2.74, 2.74, 2.74]}, "next_atom_beyond_those_A": 3.82, "Voronoi_volume_A3": 14.0}, "nearest_atom_to_that_site_now_A": 2.21, "P_to_that_A": 2.21, "over_the_lowest_form_eV": {"r²SCAN": 0.0}}, {"form": "B", "P": {"height_A": -1.46, "neighbours_A": {"Ir": [2.37, 2.38, 2.43, 2.49, 2.71, 2.77, 2.89], "Ti": [2.71]}, "next_atom_beyond_those_A": 3.01, "Voronoi_volume_A3": 14.9, "from_the_nearest_Ir_site_A": 0.42, "Bader_charge_e": -0.1}, "emptiest_Ir_site_before_it_was_emptied": {"height_A": -3.38, "neighbours_A": {"Ir": [2.69, 2.7, 2.7, 2.71, 2.71, 2.72, 2.72, 2.72, 2.74, 2.75, 2.75, 2.76]}, "next_atom_beyond_those_A": 3.77, "Voronoi_volume_A3": 14.3}, "nearest_atom_to_that_site_now_A": 2.51, "P_to_that_A": 2.53, "over_the_lowest_form_eV": {"r²SCAN": 0.71}}, {"form": "C", "P": {"height_A": -3.21, "neighbours_A": {"Ir": [2.36, 2.37, 2.39, 2.41, 2.44]}, "next_atom_beyond_those_A": 3.1, "Voronoi_volume_A3": 16.7, "from_the_nearest_Ir_site_A": 1.05, "Bader_charge_e": 0.22}, "emptiest_Ir_site_before_it_was_emptied": {"height_A": -3.36, "neighbours_A": {"Ir": [2.69, 2.7, 2.7, 2.7, 2.7, 2.72, 2.72, 2.73, 2.74, 2.75, 2.79, 2.8]}, "next_atom_beyond_those_A": 3.83, "Voronoi_volume_A3": 14.3}, "nearest_atom_to_that_site_now_A": 1.67, "P_to_that_A": 1.67, "over_the_lowest_form_eV": {"r²SCAN": 0.92}}], "lowest_form_over_the_lowest_state_of_P_here_eV": {"r²SCAN": 0.68, "PBEsol": 1.01, "RPBE": 0.7}, "main_hops": [{"hop": 1, "between_forms": ["one that isn't listed", "one that isn't listed"], "atoms_that_move_A": [["Ir", 2.59], ["P", 1.58]], "P_at_the_top": {"height_A": -3.0, "neighbours_A": {"Ir": [2.24, 2.31, 2.35, 2.36, 2.47]}, "next_atom_beyond_those_A": 2.79, "Voronoi_volume_A3": 13.0, "Bader_charge_e": 0.28}, "top_over_the_lowest_form_eV": {"r²SCAN": 2.14}}, {"hop": 2, "between_forms": ["one that isn't listed", "one that isn't listed"], "atoms_that_move_A": [["Ir", 2.8], ["P", 1.06]], "P_at_the_top": {"height_A": -3.68, "neighbours_A": {"Ir": [2.21, 2.31, 2.33, 2.36, 2.38]}, "next_atom_beyond_those_A": 2.81, "Voronoi_volume_A3": 12.8, "Bader_charge_e": 0.31}, "top_over_the_lowest_form_eV": {"r²SCAN": 2.15}}, {"hop": 3, "between_forms": ["C", "B"], "atoms_that_move_A": [["Ir", 2.66], ["P", 2.03]], "P_at_the_top": {"height_A": -3.69, "neighbours_A": {"Ir": [2.25, 2.36, 2.37, 2.37, 2.37]}, "next_atom_beyond_those_A": 2.71, "Voronoi_volume_A3": 12.7, "Bader_charge_e": 0.25}, "top_over_its_two_ends_eV": {"r²SCAN": [1.32, 1.53]}, "top_over_the_lowest_form_eV": {"r²SCAN": 2.24}}], "lowest_route_along_[-101]": {"hops_in_a_repeat": 16, "repeat_A": {"[-101]": 10.88, "[1-21]": 0.0}, "highest_hop": 3, "migration_barrier_eV": {"r²SCAN": 2.24, "PBEsol": 2.34, "RPBE": 2.07}}, "lowest_route_along_[1-21]": {"hops_in_a_repeat": 16, "repeat_A": {"[-101]": 5.44, "[1-21]": 9.42}, "highest_hop": 3, "migration_barrier_eV": {"r²SCAN": 2.24, "PBEsol": 2.34, "RPBE": 2.07}}}, {"defect": "P as an interstitial, or on a site beside an interstitial Ir atom", "searched": {"PET-MAD": {"starts": 256, "forms": 49, "paths": 664}, "r²SCAN": {"forms": 10, "paths": 6, "further_tops_looked_at": 9}}, "forms": [{"form": "A", "P": {"height_A": -0.22, "neighbours_A": {"Ir": [2.13, 2.13, 2.13], "Ti": [2.35, 2.35, 2.35]}, "next_atom_beyond_those_A": 3.06, "Voronoi_volume_A3": 11.5, "from_the_nearest_Ir_site_A": 1.84, "Bader_charge_e": -0.03}, "over_the_lowest_form_eV": {"r²SCAN": 0.0}}, {"form": "B", "P": {"height_A": -2.16, "neighbours_A": {"Ir": [2.19, 2.19, 2.19, 2.2, 2.2, 2.2]}, "next_atom_beyond_those_A": 3.37, "Voronoi_volume_A3": 10.6, "from_the_nearest_Ir_site_A": 1.91, "Bader_charge_e": 0.64}, "over_the_lowest_form_eV": {"r²SCAN": 0.44}}, {"form": "C", "P": {"height_A": -1.49, "neighbours_A": {"Ir": [2.1, 2.12, 2.13, 2.14]}, "next_atom_beyond_those_A": 3.01, "Voronoi_volume_A3": 12.8, "from_the_nearest_Ir_site_A": 1.41, "Bader_charge_e": 0.84}, "over_the_lowest_form_eV": {"r²SCAN": 1.52}}], "lowest_form_over_the_lowest_state_of_P_here_eV": {"r²SCAN": 1.54, "PBEsol": 1.57, "RPBE": 1.33}, "main_hops": [{"hop": 1, "between_forms": ["B", "C"], "atoms_that_move_A": [["P", 1.92]], "P_at_the_top": {"height_A": -1.72, "neighbours_A": {"Ir": [2.08, 2.09, 2.1, 2.29]}, "next_atom_beyond_those_A": 2.64, "Voronoi_volume_A3": 11.9, "Bader_charge_e": 0.82}, "top_over_its_two_ends_eV": {"r²SCAN": [1.52, 0.44]}, "top_over_the_lowest_form_eV": {"r²SCAN": 1.96}}], "lowest_route_along_[-101]": {"hops_in_a_repeat": 12, "repeat_A": {"[-101]": 5.44, "[1-21]": 9.42}, "highest_hop": 1, "migration_barrier_eV": {"r²SCAN": 1.96, "PBEsol": 2.13, "RPBE": 1.85}}, "lowest_route_along_[1-21]": {"hops_in_a_repeat": 12, "repeat_A": {"[-101]": 5.44, "[1-21]": 9.42}, "highest_hop": 1, "migration_barrier_eV": {"r²SCAN": 1.96, "PBEsol": 2.13, "RPBE": 1.85}}}], "result": {"in the perfect crystal": {"carried_in_r²SCAN_by": "P in place of Ir, with one Ir vacancy", "activation_energy_eV": {"r²SCAN": 2.13, "PBEsol": 2.59, "RPBE": 2.06}}, "along [-101]": {"carried_in_r²SCAN_by": "P in place of Ir, with one Ir vacancy", "activation_energy_eV": {"r²SCAN": 2.92, "PBEsol": 3.35, "RPBE": 2.78}}, "along [1-21]": {"carried_in_r²SCAN_by": "P in place of Ir, with one Ir vacancy", "activation_energy_eV": {"r²SCAN": 2.92, "PBEsol": 3.35, "RPBE": 2.78}}, "segregation_energy_eV_negative_if_bound": {"r²SCAN": -1.06, "PBEsol": -1.07, "RPBE": -0.98}, "easiest_top_over_the_lowest_state_in_the_perfect_crystal_eV": {"r²SCAN": 1.86, "PBEsol": 2.28, "RPBE": 1.79}, "easiest_direction_less_the_perfect_crystal_eV": {"r²SCAN": 0.79, "PBEsol": 0.76, "RPBE": 0.72}, "agreement": "The methods agree on the sign. In r²SCAN, PBEsol and RPBE the activation energy is higher along the interface. They span 0.07 eV, or 9% of the largest.", "with_the_segregation_energy_counted": {"about": "That difference plus the segregation energy is the change in the activation energy of the flux of P, while it's dilute and in equilibrium with the perfect crystal. A strongly bound one soon fills its sites, and then gains less.", "easiest_direction_less_the_perfect_crystal_eV": {"r²SCAN": -0.27, "PBEsol": -0.31, "RPBE": -0.26}, "agreement": "The methods agree on the sign. In r²SCAN, PBEsol and RPBE that flux has a lower activation energy along the interface. They span 0.05 eV, or 16% of the largest."}, "second_code": "On the same structures and the relaxations' k-points, r²SCAN gives the easiest route a migration barrier of 2.24 eV in our DFT code and 2.23 eV in VASP, 0% apart.", "log10_rates": {"about": "The common logarithm of (kT/h) exp(−E/kT), per second, with that activation energy as E. The prefactor is assumed, and entropies and correlation are left out, so it may be off by a few powers of ten.", "at_100_C": {"easiest direction": {"r²SCAN": -26.5, "PBEsol": -32.4, "RPBE": -24.7, "spread": 7.7}, "perfect crystal": {"r²SCAN": -15.9, "PBEsol": -22.1, "RPBE": -14.9, "spread": 7.2}}, "at_400_C": {"easiest direction": {"r²SCAN": -8.7, "PBEsol": -11.9, "RPBE": -7.7, "spread": 4.2}, "perfect crystal": {"r²SCAN": -2.8, "PBEsol": -6.2, "RPBE": -2.3, "spread": 3.9}}}}, "structures": {"of": "P in place of Ir, with one Ir vacancy, at the interface, relaxed in r²SCAN", "cell_A": [[10.8748, 0.0, 0.0], [-5.4374, 9.4178, 0.0], [5.4374, -3.1393, 22.7769]], "interface_at_z_A": 11.39, "symbols": "N N N N N N N N N N N N N Ti Ti Ti Ti Ti Ti Ti Ti Ti Ti Ti Ti Ti Ir Ir Ir Ir Ir Ir Ir Ir Ir Ir Ir Ir Ir Ir Ir Ir Ti Ti Ti Ti Ti Ti Ti Ti Ti Ti Ti Ti Ti N N N N N N N N N N N N N Ti Ti Ti Ti Ti Ti Ti Ti Ti Ti Ti Ti Ti N N N N N N N N N N N N N Ti Ti Ti Ti Ti Ti Ti Ti Ti Ti Ti Ti Ti Ir Ir Ir Ir Ir Ir Ir Ir Ir Ir Ir Ir Ir Ir Ir Ir Ir Ir Ir Ir Ir Ir Ir Ir Ir Ir Ir Ir Ir Ir Ir Ir Ir Ir Ir Ir Ir Ir Ir Ir Ir Ir Ir Ir Ir Ir Ir Ir Ir Ir Ir Ir Ir Ir Ir Ir Ir Ir Ir Ir Ir Ir Ir Ir Ir Ir Ir Ir Ir Ir Ir Ir Ir Ir Ir Ir Ir Ir P", "lowest_form_A": [[10.06, 3.41, 18.51], [12.15, 1.18, 18.54], [2.07, 4.09, 18.52], [14.24, -1.0, 18.51], [4.22, 1.89, 18.58], [4.96, 4.81, 18.58], [-0.0, 6.28, 18.48], [6.3, -0.26, 18.52], [7.12, 2.71, 18.58], [7.94, 5.58, 18.52], [8.32, -2.42, 18.51], [9.21, 0.51, 18.54], [11.26, -1.7, 18.54], [8.82, 2.23, 19.69], [10.87, -0.0, 19.68], [11.68, 2.86, 19.7], [12.95, -2.13, 19.7], [2.96, 0.66, 19.69], [3.66, 3.53, 19.69], [9.62, 5.13, 19.69], [5.07, -1.48, 19.69], [5.98, 1.4, 19.69], [6.66, 4.48, 19.69], [1.62, 5.77, 19.69], [8.0, -0.73, 19.7], [4.53, 6.53, 19.69], [-0.0, 6.28, 21.84], [4.01, -0.76, 21.88], [2.68, 1.65, 21.89], [1.41, 3.98, 21.88], [2.77, 6.32, 21.88], [6.72, -0.77, 21.88], [5.36, 1.6, 22.01], [4.14, 3.97, 22.01], [5.53, 6.27, 21.89], [9.54, -0.8, 21.83], [8.1, 1.49, 21.89], [6.81, 3.85, 22.01], [8.18, 6.21, 21.88], [12.23, -0.75, 21.83], [10.84, 1.55, 21.83], [9.53, 3.86, 21.88], [7.45, 7.19, 12.5], [9.55, 4.91, 12.43], [4.88, -1.44, 12.47], [0.87, 2.84, 12.51], [1.65, 5.79, 12.15], [7.85, -0.7, 12.49], [2.87, 0.72, 12.49], [3.78, 3.66, 12.5], [4.57, 6.55, 12.49], [10.85, -0.03, 12.51], [5.78, 1.46, 12.5], [6.67, 4.29, 12.5], [8.76, 2.1, 12.47], [-1.72, 6.69, 13.59], [0.4, 4.57, 13.55], [1.19, 7.47, 13.56], [2.53, 2.4, 13.67], [3.3, 5.32, 13.61], [9.55, -1.2, 13.63], [4.56, 0.23, 13.67], [5.41, 3.13, 13.7], [6.22, 6.0, 13.66], [12.52, -0.52, 13.65], [7.48, 0.97, 13.68], [8.33, 3.82, 13.67], [10.45, 1.67, 13.65], [7.92, 5.53, 14.84], [10.01, 3.35, 14.84], [-0.02, 6.24, 14.75], [12.12, 1.18, 14.87], [2.07, 4.11, 14.81], [2.86, 6.98, 14.8], [3.32, -0.99, 14.85], [4.16, 1.92, 14.86], [5.0, 4.82, 14.87], [11.25, -1.71, 14.87], [6.23, -0.24, 14.84], [7.09, 2.65, 14.86], [9.17, 0.48, 14.86], [9.61, 5.06, 16.06], [11.71, 2.89, 16.07], [1.64, 5.79, 16.05], [2.92, 0.7, 16.1], [3.74, 3.62, 16.1], [4.56, 6.51, 16.08], [5.0, -1.47, 16.06], [5.84, 1.44, 16.11], [6.67, 4.34, 16.11], [12.94, -2.19, 16.08], [7.92, -0.73, 16.07], [8.77, 2.17, 16.1], [10.86, -0.01, 16.09], [8.36, 3.87, 17.33], [10.46, 1.69, 17.31], [0.42, 4.58, 17.31], [12.54, -0.51, 17.31], [2.5, 2.4, 17.33], [3.32, 5.3, 17.32], [9.2, 6.75, 17.32], [4.6, 0.23, 17.34], [5.43, 3.13, 17.37], [6.25, 6.04, 17.33], [6.68, -1.94, 17.31], [7.54, 0.97, 17.33], [9.6, -1.21, 17.31], [-4.05, 8.66, 1.41], [-0.0, 1.58, 1.4], [-1.39, 3.93, 1.41], [-2.7, 6.33, 1.41], [-1.32, 8.68, 1.41], [2.72, 1.58, 1.37], [1.34, 3.91, 1.4], [0.02, 6.29, 1.45], [1.42, 8.62, 1.4], [5.48, 1.58, 1.37], [4.08, 3.91, 1.37], [2.76, 6.25, 1.41], [4.11, 8.62, 1.4], [8.18, 1.57, 1.37], [6.8, 3.95, 1.37], [5.46, 6.3, 1.38], [-2.68, 7.88, 3.62], [1.39, 0.81, 3.6], [0.01, 3.15, 3.62], [-1.34, 5.52, 3.62], [0.04, 7.87, 3.62], [4.12, 0.82, 3.61], [2.75, 3.16, 3.61], [1.39, 5.5, 3.62], [2.76, 7.85, 3.61], [6.83, 0.8, 3.6], [5.47, 3.16, 3.6], [4.12, 5.5, 3.61], [5.48, 7.86, 3.6], [9.54, 0.79, 3.59], [8.17, 3.15, 3.61], [6.83, 5.51, 3.61], [-1.3, 7.09, 5.85], [2.77, 0.02, 5.82], [1.4, 2.37, 5.82], [0.04, 4.75, 5.85], [1.39, 7.08, 5.85], [5.5, 0.01, 5.83], [4.12, 2.37, 5.83], [2.74, 4.73, 5.84], [4.12, 7.09, 5.81], [8.22, 0.02, 5.81], [6.84, 2.39, 5.82], [5.47, 4.73, 5.83], [6.85, 7.09, 5.83], [10.93, 0.02, 5.81], [9.57, 2.38, 5.82], [8.2, 4.75, 5.83], [4.17, -0.73, 8.02], [2.78, 1.59, 8.05], [1.37, 3.96, 8.09], [2.78, 6.29, 8.03], [6.91, -0.72, 8.01], [5.51, 1.6, 8.04], [4.11, 3.92, 8.06], [5.5, 6.29, 8.04], [9.59, -0.77, 8.02], [8.21, 1.62, 8.03], [6.83, 3.97, 8.05], [8.21, 6.32, 8.02], [12.32, -0.75, 8.05], [10.91, 1.6, 8.03], [9.54, 3.96, 8.01], [0.18, 7.86, 10.14], [4.2, 0.81, 10.33], [2.73, 3.13, 10.33], [4.16, 5.48, 10.3], [2.86, 7.85, 10.26], [6.93, 0.83, 10.33], [5.5, 3.16, 10.35], [6.87, 5.58, 10.32], [5.55, 7.88, 10.35], [9.59, 0.77, 10.34], [8.21, 3.28, 10.32], [-1.08, 5.59, 10.1], [-2.54, 7.89, 10.3], [1.41, 0.82, 10.34], [-0.04, 3.11, 10.29], [1.23, 5.73, 9.71]], "top_of_the_easiest_route_A": [[10.06, 3.41, 18.51], [12.15, 1.18, 18.54], [2.07, 4.09, 18.52], [14.24, -1.0, 18.51], [4.22, 1.89, 18.58], [4.96, 4.81, 18.58], [-0.0, 6.28, 18.48], [6.3, -0.26, 18.52], [7.12, 2.71, 18.58], [7.94, 5.58, 18.52], [8.32, -2.42, 18.51], [9.21, 0.51, 18.54], [11.26, -1.7, 18.54], [8.82, 2.23, 19.69], [10.87, -0.0, 19.68], [11.68, 2.86, 19.7], [12.95, -2.13, 19.7], [2.96, 0.66, 19.69], [3.66, 3.53, 19.69], [9.62, 5.13, 19.69], [5.07, -1.48, 19.69], [5.98, 1.4, 19.69], [6.66, 4.48, 19.69], [1.62, 5.77, 19.69], [8.0, -0.73, 19.7], [4.53, 6.53, 19.69], [-0.0, 6.28, 21.84], [4.01, -0.76, 21.88], [2.68, 1.65, 21.89], [1.41, 3.98, 21.88], [2.77, 6.32, 21.88], [6.72, -0.77, 21.88], [5.36, 1.6, 22.01], [4.14, 3.97, 22.01], [5.53, 6.27, 21.89], [9.54, -0.8, 21.83], [8.1, 1.49, 21.89], [6.81, 3.85, 22.01], [8.18, 6.21, 21.88], [12.23, -0.75, 21.83], [10.84, 1.55, 21.83], [9.53, 3.86, 21.88], [7.55, 7.16, 12.41], [9.69, 4.93, 12.5], [4.96, -1.48, 12.49], [0.92, 2.88, 12.49], [1.82, 5.85, 12.51], [7.97, -0.68, 12.51], [2.9, 0.7, 12.36], [3.84, 3.62, 12.48], [4.67, 6.53, 12.47], [10.9, -0.02, 12.5], [5.9, 1.49, 12.5], [6.72, 4.27, 12.5], [8.83, 2.13, 12.49], [-1.66, 6.7, 13.62], [0.51, 4.59, 13.62], [1.26, 7.5, 13.62], [2.57, 2.4, 13.65], [3.41, 5.31, 13.68], [9.64, -1.2, 13.65], [4.62, 0.24, 13.55], [5.46, 3.14, 13.7], [6.29, 6.0, 13.66], [12.58, -0.51, 13.6], [7.55, 0.99, 13.69], [8.4, 3.84, 13.66], [10.51, 1.69, 13.64], [7.97, 5.54, 14.84], [10.08, 3.37, 14.86], [0.03, 6.26, 14.82], [12.18, 1.2, 14.85], [2.13, 4.09, 14.85], [2.96, 7.01, 14.86], [3.36, -0.97, 14.82], [4.21, 1.91, 14.83], [5.03, 4.82, 14.86], [11.31, -1.7, 14.85], [6.28, -0.24, 14.83], [7.14, 2.66, 14.87], [9.23, 0.5, 14.87], [9.64, 5.07, 16.08], [11.74, 2.89, 16.08], [1.69, 5.79, 16.07], [2.95, 0.7, 16.08], [3.78, 3.6, 16.1], [4.61, 6.52, 16.09], [5.03, -1.46, 16.07], [5.87, 1.44, 16.1], [6.7, 4.34, 16.11], [12.98, -2.18, 16.08], [7.95, -0.72, 16.08], [8.81, 2.18, 16.1], [10.9, -0.01, 16.08], [8.37, 3.88, 17.34], [10.48, 1.69, 17.31], [0.43, 4.59, 17.33], [12.56, -0.5, 17.3], [2.52, 2.39, 17.32], [3.34, 5.3, 17.34], [9.2, 6.75, 17.32], [4.62, 0.23, 17.33], [5.44, 3.13, 17.37], [6.26, 6.04, 17.33], [6.69, -1.93, 17.32], [7.55, 0.97, 17.33], [9.62, -1.2, 17.32], [-4.1, 8.66, 1.38], [-0.05, 1.56, 1.38], [-1.44, 3.92, 1.41], [-2.75, 6.33, 1.4], [-1.36, 8.67, 1.41], [2.68, 1.57, 1.37], [1.31, 3.9, 1.41], [-0.02, 6.29, 1.46], [1.38, 8.62, 1.4], [5.44, 1.57, 1.37], [4.04, 3.9, 1.37], [2.72, 6.24, 1.41], [4.07, 8.62, 1.38], [8.13, 1.56, 1.38], [6.76, 3.95, 1.37], [5.42, 6.29, 1.37], [-2.75, 7.88, 3.59], [1.3, 0.81, 3.57], [-0.06, 3.14, 3.6], [-1.41, 5.49, 3.6], [-0.03, 7.87, 3.63], [4.05, 0.8, 3.61], [2.68, 3.14, 3.6], [1.33, 5.5, 3.62], [2.7, 7.84, 3.61], [6.76, 0.79, 3.61], [5.4, 3.14, 3.6], [4.06, 5.49, 3.6], [5.41, 7.86, 3.6], [9.47, 0.79, 3.6], [8.1, 3.15, 3.61], [6.76, 5.5, 3.6], [-1.39, 7.09, 5.8], [2.67, 0.04, 5.8], [1.29, 2.36, 5.79], [-0.07, 4.72, 5.81], [1.33, 7.08, 5.82], [5.4, 0.08, 5.94], [4.04, 2.36, 5.83], [2.67, 4.69, 5.82], [4.04, 7.06, 5.82], [8.12, 0.03, 5.83], [6.74, 2.36, 5.85], [5.38, 4.7, 5.84], [6.73, 7.08, 5.81], [10.82, 0.02, 5.81], [9.45, 2.38, 5.82], [8.09, 4.72, 5.82], [-0.04, 6.28, 8.0], [5.51, -1.55, 10.17], [2.58, 1.65, 8.03], [1.27, 3.91, 8.01], [2.69, 6.22, 8.02], [6.9, -0.82, 8.03], [4.04, 3.85, 8.05], [5.38, 6.26, 8.05], [9.49, -0.8, 8.04], [8.07, 1.59, 8.04], [6.71, 3.9, 8.03], [8.07, 6.31, 8.02], [12.19, -0.72, 8.07], [10.77, 1.59, 8.04], [9.4, 3.97, 8.03], [1.24, 5.47, 10.2], [4.81, 0.63, 8.75], [2.62, 3.12, 10.3], [3.99, 5.41, 10.31], [2.79, 7.75, 10.32], [6.88, 0.73, 10.38], [5.37, 3.05, 10.33], [6.68, 5.49, 10.3], [5.5, 7.87, 10.35], [9.49, 0.75, 10.37], [8.07, 3.19, 10.28], [-1.46, 5.68, 10.22], [-2.57, 8.22, 10.38], [1.25, 0.86, 10.33], [-0.16, 3.18, 10.31], [3.65, -0.99, 7.7]]}, "run_times": ["search for forms and paths on the learned potential PET-MAD, 26 runs (107 to 188 atoms): 2 to 3,804 s each on 8 vCPUs (AMD EPYC, Intel Xeon).", "search for forms and paths on the learned potential PET-MAD, 2 runs (186 to 188 atoms): 8,360 to 11,256 s each on 16 vCPUs (AMD EPYC, Intel Xeon).", "r²SCAN relaxations of forms, paths and saddles in our DFT code, 85 runs (186 to 188 atoms): 369 to 6,737 s each on 16 vCPUs (AMD EPYC, AMD EPYC 9755, Intel Xeon 6975P-C, Intel Xeon Platinum 8124M, Intel Xeon Platinum 8375C, Intel Xeon Platinum 8488C).", "r²SCAN single point, with a search for lower electronic states, in our DFT code, 12 runs (108 to 188 atoms): 42 to 132 s each on one H100.", "PBEsol stresses of the perfect crystal, for its lattice, in our DFT code (1 atoms): 5 s on 16 vCPUs (AMD EPYC).", "PBEsol single point, with a search for lower electronic states, in our DFT code, 8 runs (107 to 188 atoms): 23 to 71 s each on one H100.", "RPBE stresses of the perfect crystal, for its lattice, in our DFT code (1 atoms): 5 s on 16 vCPUs (AMD EPYC).", "RPBE single point, with a search for lower electronic states, in our DFT code, 8 runs (107 to 188 atoms): 22 to 87 s each on one H100.", "r²SCAN single point, with a search for lower electronic states, in our DFT code, 2 runs (108 to 187 atoms): 49 to 126 s each on one H200.", "PBEsol single point, with a search for lower electronic states, in our DFT code, 2 runs (108 to 187 atoms): 20 to 70 s each on one H200.", "RPBE single point, with a search for lower electronic states, in our DFT code, 2 runs (108 to 187 atoms): 27 to 78 s each on one H200.", "r²SCAN relaxations of forms, paths and saddles in our DFT code, 3 runs (107 to 108 atoms): 422 to 1,919 s each on 8 vCPUs (Intel Xeon).", "r²SCAN single point, with a search for lower electronic states, in our DFT code, 2 runs (107 atoms): 363 to 620 s each on 16 vCPUs (AMD EPYC)."]}